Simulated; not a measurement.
{"formula": "Zn3BeTe4", "space_group": "I-42m", "property": "point defect", "of": {"defect": "Te on Zn's site", "site": ["Zn", "2a", 0, 0, 0]}, "method": {"name": "r²SCAN+rVV10 supercell at one k-point, searched from several starting structures in PBEsol, corrected for its size, and set against HSE06's band edges", "program": "VASP 6.6.1, with our DFT code for the band edges and the permittivity, and pydefect 0.10.1 for the correction"}, "notes": ["Charges from +4 to −2 were calculated, in a supercell of 48 atoms whose images lie 11.2 Å apart. There, at one mean-value k-point, away from Γ, VASP relaxed 27 defect structures with PBEsol, and then, with r²SCAN+rVV10, the best at each charge that the defect held. A relaxation stops, often at its first step in the second functional, once it is predicted to gain under 4 meV more in the first or 8 meV in the second, and that gain is counted. One that runs out of steps may have up to 50 meV left. The size correction (after Kumagai and Oba) uses a static permittivity of 9.8 to 9.9 by axis. Of two sites it is on the one that is lowest at a charge of +4, by 0.08 eV in PBEsol. Its other charges were started only there, and on another site its levels may differ.", "The remaining notes are on the crystal's structure and ground state.", "The gap in r²SCAN+rVV10 is typically 20 to 30% too narrow, by our tests.", "With spin–orbit coupling a gap in r²SCAN+rVV10 is usually too narrow, so it needn't be nearer the real one than the gap without."], "caution": "Some of these results are doubtful; see the notes after them.", "structure": {"cell": {"a": 5.972, "c": 11.918}, "sites": [["Zn", "2a", 0, 0, 0], ["Zn", "4d", 0, 0.5, 0.25], ["Be", "2b", 0, 0, 0.5], ["Te", "8i", 0.2368, 0.2368, 0.3802]], "relaxed_in": "r²SCAN+rVV10", "starting_structure": "a calculated one from the Alexandria database"}, "values": {"host_band_gap_eV": 2.78, "stable_charges": [2, 1, 0, -1, -2], "transition_levels": [{"charges": "+2/+1", "above_valence_band_eV": 0.07, "below_conduction_band_eV": 2.71}, {"charges": "+1/0", "above_valence_band_eV": 0.55, "below_conduction_band_eV": 2.23}, {"charges": "0/-1", "above_valence_band_eV": 1.45, "below_conduction_band_eV": 1.33}, {"charges": "-1/-2", "above_valence_band_eV": 1.58, "below_conduction_band_eV": 1.21}], "formation_energy_with_fermi_level_at_valence_band_top_eV": {"+2": 1.2, "+1": 1.28, "0": 1.83, "-1": 3.27, "-2": 4.85}, "formation_energy_with_fermi_level_in_mid_gap_eV": 1.83, "growth_for_these_energies": {"favours_the_defect": "most", "chemical_potentials_from_elements_at_0_K_eV": {"Te": 0.0, "Zn": -1.07}, "in_equilibrium_with": ["the phases into which the crystal would decompose, in its place", "elemental Te", "solid ZnTe from the Materials Project"]}, "opposite_growth": {"chemical_potentials_from_elements_at_0_K_eV": {"Te": -0.92, "Zn": -0.15}, "in_equilibrium_with": ["the phases into which the crystal would decompose, in its place", "elemental Be", "solid BeTe from the Materials Project", "solid ZnTe from the Materials Project"], "adds_to_formation_energy_eV": 1.84}, "unpaired_electrons": {"+2": 0, "+1": 1, "0": 0, "-1": 1, "-2": 0}, "capture_of_a_carrier": {"charge_before": -1, "captures": "hole", "zero_phonon_line_eV": 1.45, "relaxation_energy_eV": 0.71, "mean_phonon_energy_meV": 12, "huang_rhys_factor": 60.2, "classical_barrier_to_nonradiative_capture_eV": 0.19, "emission_peak_if_radiative_eV": 0.74, "emission_width_at_300_K_eV": 0.45}}, "ground_state": {"method": "r²SCAN+rVV10", "program": "our DFT code", "energy_above_hull_meV_per_atom": 6, "magnetic_order": "none"}, "notes_on_the_results": {"notes": ["Aligned by the mean electrostatic potential, HSE06's valence-band top lies 0.26 eV below r²SCAN+rVV10's, and its conduction-band bottom 0.23 eV above r²SCAN+rVV10's, whose gap is 2.29 eV with the supercell's settings. These values leave out spin–orbit coupling, which narrows the ground state's gap by 0.27 eV. Unless it is said below, a deep level stays put while those edges move, so its depth changes by that edge's shift.", "At a charge of +2, it has 4 Te at 2.94 to 2.97 Å, where Zn had 4 Te at 2.64 Å. At a charge of +1, with one unpaired electron and 85% of the atoms' spin on two Te, it has 4 Te at 2.87 to 3.32 Å, where Zn had 4 Te at 2.64 Å, and lies 0.6 Å off the site. At a charge of 0, it has 3 Te at 2.84 to 2.93 Å, where Zn had 4 Te at 2.64 Å (of which 1 Te is now 3.61 Å away), and lies 0.9 Å off the site. At a charge of −1, with one unpaired electron and 80% of the atoms' spin on two Te, it has 3 Te at 2.84 to 3.25 Å and 1 Zn at 3.16 Å, where Zn had 4 Te at 2.64 Å (of which 1 Te is now 3.61 Å away), and lies 1.3 Å off the site, and one Te atom has moved 0.8 Å away from the defect's site. At a charge of −2, it has 2 Zn at 2.71 to 2.76 Å and 2 Te at 2.80 to 3.04 Å, where Zn had 4 Te at 2.64 Å (of which 2 Te are now 3.59 to 3.61 Å away), and lies 1.5 Å off the site, and one Te atom has moved 1.3 Å away from the defect's site, and two Te have formed a bond of 3.16 Å.", "These energies put the crystal 6 meV per atom above its competing phases of other formulas, which is within the functional's error, so it is taken as level with them, which narrows the chemical potentials' range or fixes them.", "At a charge of −1 the defect can capture a hole from the valence-band top, which frees 1.45 eV. The atoms then move, by 16.2 amu^½ Å in mass-weighted distance, and give 0.71 eV to phonons, so the emission peaks at 0.74 eV. Of that relaxation, 0.05 eV is the correction for the cell's size, mostly for the ions' polarisation beyond it. The motion and its forces are only those within the cell. By the forces that set off that motion, the phonons' mean energy is 12 meV, and so the Huang–Rhys factor is 60. That makes the band 0.22 eV wide at half its height in the cold, and 0.45 eV at 300 K. The two states' parabolas cross 0.19 eV up, which is the classical barrier to capture without light. Any error in HSE06's gap passes into these energies. Stiff modes rule the phonons' mean energy, so the Huang–Rhys factor is a lower bound. In our tests in GaN, this method's emission peaks were 0.15 to 0.9 eV too low.", "That near the valence-band top, and at so high a charge, (+2/+1) may not lie in the gap at all, given the error of the correction for the cell's size.", "With the Fermi level less than 0.36 eV below the conduction-band bottom its energy is below zero, so it would form until it had pushed the Fermi level back.", "The level (+2/+1) lies inside r²SCAN's own valence band, and would leave the gap if it moved with that edge to HSE06's. The charge −1 is stable by only 0.06 eV, which is within this method's error, so it may not be stable at all. Only the nearest neighbours are listed, so longer bonds may be left out. HSE06 often makes so wide a gap too narrow, by a few tenths of an eV or, in the widest, by over 2 eV, so levels may lie further from one edge or both than is given, and one just inside the true gap may be missed. The edges' error also passes into the formation energies of charged states, and of those with a shallow or localised carrier."], "on_the_method": {"known_error": "This sort of defect wasn't checked systematically, but donors' levels deeper than 0.1 eV were 0.4 eV from measured ones on average, and anion vacancies' 0.6 eV; formation energies were 0.5 eV off for Schottky and Frenkel pairs, nearly all in halides, and a like calculation of neutral oxygen vacancies was 0.8 eV off."}}, "run_times": {"this_property": ["Our DFT code, r²SCAN single point, 2 runs (8 atoms): 8 s (200 k-points) and 13 s (75 k-points) on 4 vCPUs.", "Our DFT code, r²SCAN single point with band energies, 2 runs (8 atoms, 75 k-points): 8 s (bands at 25 k-points) and 21 s (bands at 49 k-points) on 4 vCPUs.", "Our DFT code, HSE06 single point with band energies (8 atoms, 75 k-points, bands at 4 k-points): 79 s on 16 vCPUs (AMD EPYC).", "Our DFT code, r²SCAN single point with band energies (8 atoms, 5×5×5 k-mesh, bands at 4 k-points): 10 s on 4 vCPUs (AMD EPYC).", "Our DFT code, r²SCAN DFPT Γ-point phonons, permittivity and Born charges with their ground state (8 atoms, 75 k-points, 7×7×7 k-mesh for the density and further k-points of its own for the field's response): 51 s on 16 vCPUs (AMD EPYC).", "pydefect, finite-size charge corrections, 27 runs: 2 to 3 s each on 4 vCPUs (AMD EPYC), summing to 59 s.", "Its runs, timed or not, include those on the perfect crystal, and any on an element, but not those behind its hull of competing phases."]}}